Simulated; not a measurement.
{"formula": "La2CF2", "space_group": "P-3m1", "property": "refractive index and optical absorption", "method": {"name": "r²SCAN by independent particles, moved to HSE06's gap, without excitons, local fields, phonons or spin–orbit coupling", "program": "dft", "known_error": "In our tests on 54 crystals with direct gaps over 1.2 eV, it missed the refractive index measured below the gap by 3% on average, while Abbe numbers were about a quarter too high, and absorption near the edge was often only half the measured."}, "notes": ["r²SCAN misplaces the f levels of La, so the transitions from or to them are unreliable.", "The onsets share the error of HSE06's gap. In our tests on 150 semiconductors to which it gave 1 to 4 eV, HSE06 missed the measured gap by 0.3 eV on average, and was up to about 1 eV too narrow in ionic ones."], "values": {"refractive_index_at_long_wavelengths": 2.57, "electronic_permittivity": 6.61, "refractive_index_at_589_nm": 2.97, "refractive_index_at_589_nm_by_polarisation": {"across c": 3.07, "along c": 2.82}, "birefringence_at_long_wavelengths": 0.153, "birefringence_at_589_nm": 0.241, "abbe_number": null, "onset_of_direct_absorption_at_1_per_μm_eV": 1.62, "onset_above_band_gap_eV": 0.06, "onset_of_direct_absorption_at_10_per_μm_eV": 1.91, "direct_absorption_at_589_nm_per_μm": 15, "efficiency_of_an_ideal_solar_cell_0.5_μm_thick_by_direct_absorption_percent": 29.5}, "structure": {"cell": {"a": 3.948, "c": 6.756}, "sites": [["La", "2d", "1/3", "2/3", 0.219], ["C", "1a", 0, 0, 0], ["F", "2d", "1/3", "2/3", 0.6133]], "relaxed_in": "r²SCAN", "starting_structure": "a calculated one from the Open Quantum Materials Database"}, "ground_state": {"method": "r²SCAN", "program": "dft", "energy_above_hull_meV_per_atom": 4, "magnetic_order": "none"}, "notes_on_the_results": {"notes": ["Every transition is moved up by 0.53 eV, which makes the least direct gap 1.57 eV, as in HSE06. That is also its band gap.", "The transition across r²SCAN's least direct gap, at M, is weak: its Kane energy 2|p|²/m is 0.07 eV, as a mean over polarisations (0.01 across c and 0.18 along c). No transition at that point up to 3.0 eV higher has a mean Kane energy of 1 eV.", "The polarisations' onsets lie close together: their spread, from where one reaches 1 per μm to where all do, is 0.05 eV.", "Up to 9 eV, the mean ε₂, smoothed, has 5 peaks, of which the lowest in energy and the most prominent are 5.1 at 2.9 eV, 5.4 at 4.0 eV, 3.7 at 5.8 eV and 7.6 at 6.9 eV.", "Light of 589 nm lies above the direct gap, so the index there is the real part of a complex one, which we haven't tested and which can change fast with the wavelength. The mean index doesn't rise from 656 nm to 486, where it is 3.04 and 2.83, so it has no Abbe number.", "Sunlight (AM1.5G) offers 26.6 mA/cm² above the band gap of 1.57 eV, of which a film 500 nm thick on a mirror, with no reflection at its front, absorbs 25.2. With only the radiative loss of a perfect absorber with that gap, a film's efficiency would be 29.5%.", "The remaining notes are on the crystal's structure and ground state.", "At its size, the gap in r²SCAN is typically 20 to 40% too narrow, by our tests, and can be under half the real one."]}, "run_times": {"this_property": ["HSE06 single point with band energies (5 atoms, 196 k-points, bands at 4 k-points): 16 s on 16 vCPUs (AMD EPYC).", "r²SCAN single point with independent-particle optics, 2 runs (5 atoms, 196 k-points): 4 s (1 k-point for the optics, 32 empty bands) and 2.9 min (43 empty bands) on 4 vCPUs (AMD EPYC).", "Together these used 16 vCPU-minutes."]}}